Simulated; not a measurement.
{"formula": "PrAlO3", "space_group": "R-3c", "property": "the elastic constants, and the bulk, shear and Young's moduli, in a hybrid", "method": {"name": "small strains in a hybrid, starting from the crystal as relaxed in B3LYP", "program": "dft", "run_in": "B3LYP", "as_run": ["The DFT code strained the relaxed crystal in B3LYP. Its stresses are corrected for a coarse k-mesh by runs of r²SCAN."], "in_general": "The crystal is strained slightly along each independent direction, in the hybrid that relaxed it and its own magnetic order. Each cell's atoms are relaxed on a coarse k-mesh, and r²SCAN's change of stress on a fine one corrects for that, except in a magnetic or correlated insulator, or where a strain nearly closes r²SCAN's gap. The moduli are Hill's means at 0 K. The DFT code relaxes the crystal and each strained cell's atoms, and gives the stresses. Our own scripts combine them and fit the constants.", "caveats": ["Our PAW files hold the 4f electrons of Pr in the core, as those of a trivalent ion, so its 4f moments and levels are left out unless a method treats that shell by name."]}, "notes": ["The DFT code strained the relaxed crystal in B3LYP. Its stresses are corrected for a coarse k-mesh by runs of r²SCAN."], "structure": {"cell": {"a": 5.396, "c": 13.082}, "sites": [["Pr", "6a", 0, 0, 0.25], ["Al", "6b", 0, 0, 0], ["O", "18e", 0.4544, 0, 0.25]], "relaxed_in": "B3LYP", "starting_structure": "a calculated one from the Materials Project"}, "values": {"bulk_modulus_in_GPa": 193, "shear_modulus_in_GPa": 121, "Young's_modulus_in_GPa": 300}, "notes_on_the_results": {"notes": ["Elastic constants in GPa (atoms relaxed under strains of about 1%, x along a and y in the plane of a and b): C₁₁ = 360, C₁₂ = 124, C₁₃ = 89.4, C₃₃ = 408, C₄₄ = 117, C₁₄ = 32.4.", "A polycrystal, by Hill's mean: bulk modulus 193 GPa, shear modulus 121 GPa, Young's modulus 300 GPa, Poisson's ratio 0.24.", "Held at the hybrid's lattice and not its own, and with its atoms relaxed, r²SCAN gives a bulk modulus of 186 GPa and a shear modulus of 122 GPa."]}, "run_times": {"this_calculation": ["r²SCAN relaxation in a fixed cell for the elastic constants (10 atoms, 243 k-points, 3 steps): 33 s on 4 vCPUs (Intel Xeon).", "r²SCAN relaxation in a fixed cell for the elastic constants, 4 runs (10 atoms, 243 k-points): from 11 s to 24 s (both of those: 6 steps) on 16 vCPUs, summing to 69 s.", "B3LYP relaxation in a fixed cell for the elastic constants, 4 runs (10 atoms, 3×3×3 k-mesh, 2 steps): 12 to 24 s each on 16 vCPUs, summing to 64 s.", "r²SCAN single point for the elastic constants, 8 runs (10 atoms): from 2 s (3×3×3 k-mesh) to 21 s (243 k-points) on 4 vCPUs, summing to 53 s.", "Together these used 41 vCPU-minutes."]}}